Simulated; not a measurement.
{"kind": "the pinning of a ferroelectric domain wall by a point defect", "material": "Hf₀.₅Zr₀.₅O₂ (ordered, in planes that alternate along c)", "phase": "the polar orthorhombic phase (Pca2₁), with its long axis a, its polar and spacer layers of oxygen stacked along b, and its polar axis c. Its non-polar parent is taken as the cubic fluorite", "condition": "on its own relaxed lattice", "wall": "180° wall on (110), with the tetragonal pattern reversed and the polar layers in register", "domains": "B is A under the operation (a,b,−c) about a cation's site of the cubic fluorite. The tetragonal pattern is the oxygen columns' alternating shift along a.", "route": "As the wall moves, the threefold oxygens pass through the cations' plane, into the next tetrahedron along c.", "defect": "La in place of Hf, with a charge of −1", "site": "at (0, 0, 0) of the non-polar parent's cell", "method": "Plane-wave PAW DFT at 0 K, with no applied field and no zero-point energy, in our DFT code, whose builds are named with the runs below. The main method is r²SCAN+rVV10, on whose forces the structures were relaxed. The periodic cell has 216 sites and two walls, and is 33 Å long. Its vectors are held at the clean cell's, midway through a step. The defect repeats every 8.9 Å along the wall, one to 74 Å², and every energy is for that area. A uniform background balances its charge, with no correction. Its images make a charged sheet, whose field can attract a wall that is more polarisable than a domain. One wall was put at 4 places, 3.6 Å apart. At each, the defect began on its own site, wherever the switching had carried that, and its diffusion wasn't searched. Deep in a domain the defect lies 10.0 Å or more from either wall. Each time DFT relaxed it, the learned potential PET-MAD then relaxed 11 shaken copies, and DFT tried the lowest other forms that it found, and those from the wall's other places, if any. PET-MAD also relaxed up to 10 starts each time with one nearby oxygen moved by about 1 Å. DFT tried up to three low forms from those, and any like forms from the other places, short of a hop, which lowered none of the structures. A wall's stated distance leaves out any slide or lean of under a fifth of a step. At its lowest place, the host's moves and any empty site count from a clean cell whose wall lies only about there, which can shift them by 0.1 Å or more. A climbing elastic band joins each place to the next. It began on the clean wall's path, and on another too where PET-MAD found a lower one from other orders of the moving rows. The values in r²SCAN, PBEsol, LDA and HSE06 are single points on the main method's structures, stretched to each one's own lattice, which tend to agree better than separate relaxations would. Our DFT code's energies are on a shifted 2×2×1 k-mesh, at a cutoff of 540 eV (510 in HSE06). Its search for lower electronic states was on for each of those points, which were closed shells, without spin.", "numerical_checks": "For 55 cases in AlN, GaN and ZnO, a cell of 1.5 or 2 times the area, with longer columns, changed 54 bindings by 0.012 eV on average (7% of their mean size, and 0.15 eV at most, though some under 0.04 eV rose by half or more), and one by 0.22 eV, or 46% (GaN's N vacancy with a charge of +3, which took another form in the wider cell). But the barrier through the defect, less the clean wall's, fell in 46 of the 47 that have one, on average by about 100% of its mean size, and in nine enough to change its sign. For three defects in PbTiO₃, at 2.25 times the area, those two changes were 27% and 87%. For six at HfO₂'s Pbca wall, at twice the area, they were 7% and 104%, and for a charged vacancy the second changed sign. At another of HfO₂'s (010) walls three bindings fell by 8 to 38%, most for a charged vacancy that had held the wall partway through a step. So barriers, and such bindings, hold only for the cell that is named. Other walls of fluorites, and the niobates, hadn't been compared so. In 16 cases VASP's bindings on the same structures differed by 4% on average. Three times as many shaken copies changed none of 15 defects in AlN, HfO₂ and PbTiO₃ by over 1 meV, but shakes can miss a lower form altogether. Only fluorites can have had such starts, and the method says if they did. ", "series": ["The 180° wall on (110), with the tetragonal pattern reversed and the polar layers in register, moving so that the threefold oxygens pass through the cations' plane, into the next tetrahedron along c, in Hf₀.₅Zr₀.₅O₂ (ordered, in planes that alternate along c), on its own relaxed lattice, with a defect at (0, 0, 0) of the non-polar parent's cell, in a supercell of 216 sites, changing the defect", "The 180° wall on (110), with the tetragonal pattern reversed and the polar layers in register, moving so that the threefold oxygens pass through the cations' plane, into the next tetrahedron along c, with La in place of a cation, with a charge of −1, at (0, 0, 0) of the non-polar parent's cell, in a supercell of 216 sites, changing the crystal"], "lab_check": "No measured wall energy, barrier or binding energy was found for HfO₂ or ZrO₂, so these values are unchecked. Of the first twelve 180° walls calculated in Hf₀.₅Zr₀.₅O₂, the main method's lowest is the one that is locally Pbca, which is the one that has been imaged (PMC8814215). That is a weak test, since earlier calculations agree. A preprint's line scans find more La at two of HfO₂'s walls than in the domains (arXiv:2603.15041), and our mark, set beforehand, was that La paired with a vacancy binds by over 0.05 eV at more than half of the walls. It does so at four of the six that were calculated, one of them by only 0.07 eV, and the other two give no binding, since the vacancy hops. That too is weak, as it tests only a sign, and our rule for telling a hop was settled after those runs.", "doubts": ["Some of these results are doubtful; see the notes after them."], "frame": "The wall lies in the xy plane, with the domain A above it and B below, and a step moves it upwards, so that B grows. From the non-polar parent, A's cations are shifted against its anions towards +x, and B's towards −x, and at a 90° wall both towards +z as well. A row is a line of atoms along x.", "meanings": "The binding energy is how far the lowest of the wall's places lies below the defect deep in the domain that it prefers. It's about zero or negative for a defect that repels the wall. The highest climb is the largest rise from any place to a later one as the wall passes, where steps beyond those calculated are taken to have the clean barrier.", "binding_energy_eV": {"r²SCAN+rVV10": 0.14, "r²SCAN": 0.114, "PBEsol": 0.1, "LDA": 0.139, "HSE06": 0.1}, "energy_deep_in_B_less_that_deep_in_A_eV": {"r²SCAN+rVV10": -0.001, "r²SCAN": -0.002, "PBEsol": -0.001, "LDA": -0.001, "HSE06": -0.003}, "clean_wall's_barrier_eV": {"r²SCAN+rVV10": 0.245, "r²SCAN": 0.262, "PBEsol": 0.256, "LDA": 0.257, "HSE06": 0.283}, "highest_climb_to_pass_the_defect_upwards_and_downwards_eV": {"r²SCAN+rVV10": [0.47, 0.415], "r²SCAN": [0.493, 0.424], "PBEsol": [0.448, 0.394], "LDA": [0.46, 0.422], "HSE06": [0.518, 0.441]}, "agreement": "The methods agree on the sign of the defect's binding energy to the wall, and span 29% of the largest value. The methods agree on the sign of the highest climb to pass the defect, in the harder direction, less the clean wall's barrier, and span 18% of the largest value.", "as_the_wall_passes": {"states": ["defect deep in A", "wall 6.4 Å below the defect", "top of band 1", "wall 2.8 Å below the defect", "top of band 2", "wall 0.5 Å below the defect", "top of band 3", "wall 4.5 Å above the defect", "defect deep in B"], "energies_eV": {"r²SCAN+rVV10": [0.0, -0.073, 0.274, 0.149, 0.225, -0.141, 0.329, 0.049, -0.001], "r²SCAN": [0.0, -0.072, 0.308, 0.177, 0.269, -0.116, 0.378, 0.041, -0.002], "PBEsol": [0.0, -0.064, 0.293, 0.157, 0.239, -0.101, 0.347, 0.047, -0.001], "LDA": [0.0, -0.065, 0.283, 0.145, 0.213, -0.139, 0.32, 0.055, -0.001], "HSE06": [0.0, -0.073, 0.338, 0.194, 0.298, -0.103, 0.415, 0.03, -0.003]}}, "in_r²SCAN+rVV10": {"clean_wall_energy_mJ_per_m2": 163, "single_domain": {"lattice_Å": {"a": 5.251, "b": 5.039, "c": 5.063}, "change_of_polarisation_as_the_wall_passes_by_Berry_phases_µC_per_cm2": 134.4}, "deep_in_A": {"La in place of Hf": {"distances_to_the_nearest_counter_ions_Å": [2.23, 2.3, 2.35, 2.4, 2.42, 2.43, 2.46, 3.07], "Bader_charge": 2.14}, "furthest_move_of_a_host_atom": "O, by 0.31 Å"}, "deep_in_B": {"La in place of Hf": {"distances_to_the_nearest_counter_ions_Å": [2.23, 2.3, 2.35, 2.4, 2.42, 2.43, 2.46, 3.07], "Bader_charge": 2.14}, "furthest_move_of_a_host_atom": "O, by 0.31 Å"}, "at_the_lowest_of_the_wall's_places": {"La in place of Hf": {"distances_to_the_nearest_counter_ions_Å": [2.21, 2.31, 2.34, 2.36, 2.46, 2.47, 2.78, 2.86], "Bader_charge": 2.13}, "furthest_move_of_a_host_atom": "O, by 0.38 Å"}}, "from_the_last_filled_level_to_the_first_empty_one_on_the_k-mesh_deep_in_A_deep_in_B_and_at_the_lowest_place_eV": {"about": "The charged sheet bends the bands across this cell, which can narrow these by 1 eV or more, and in a squat cell its images can widen them. So they're neither the crystal's gap nor a lone defect's level.", "r²SCAN+rVV10": [4.28, 4.28, 4.18], "HSE06": [5.37, 5.36, 5.27], "with_the_walls_and_no_defect": {"r²SCAN+rVV10": 4.6, "HSE06": 5.71}}, "structure_in_r²SCAN+rVV10": {"about": "The atoms within 3.9 Å of the defect at the lowest of the wall's places, in Å from it.", "atoms": ["La 0.000 0.000 0.000", "O -0.571 0.875 -1.952", "O 0.522 2.087 0.836", "O -1.417 -1.855 -0.149", "O 1.254 -1.987 -0.211", "O -1.405 -0.067 2.015", "O 1.245 -0.225 2.123", "O -2.623 0.886 -0.211", "O 2.709 0.895 -0.145", "O 1.815 -0.337 -2.471", "Zr 2.418 1.650 1.782", "Zr 2.440 -1.887 1.618", "O -0.638 -1.812 -2.918", "Hf -0.120 -3.559 0.046", "O 0.548 -2.943 1.966", "Zr -2.697 1.623 1.735", "Zr -2.641 -1.849 1.602", "Zr -2.543 1.596 -2.079", "Hf -0.099 0.273 3.642", "Zr 2.601 1.587 -2.042", "Hf -0.020 -0.010 -3.669", "Hf -0.078 3.789 0.046", "Zr 2.485 -2.212 -1.877", "Zr -2.584 -2.174 -1.892", "O 1.250 3.310 -1.611"]}, "notes_on_the_results": {"doubts": ["At 1 of its places the flat wall was no minimum, and all or part of it moved with no barrier.", "The clean barrier in this cell is 20% above that of the same wall in its narrowest cell, for equal areas.", "At its lowest place the wall is partway through a step. Holding it there costs more for a larger area, so the binding depends on the defects' spacing."]}, "run_times": ["r²SCAN+rVV10 relaxation of the unit cell in our DFT code, with starts or steps proposed by the learned potential PET-MAD, and its Berry phases (12 atoms): 55 s on 8 vCPUs (AMD EPYC).", "r²SCAN+rVV10 relaxations and elastic bands of a clean wall in our DFT code, with starts or steps proposed by the learned potential PET-MAD and a rough term for long-range fields (108 atoms): 1,569 s on 16 vCPUs (AMD EPYC).", "r²SCAN+rVV10 single points in our DFT code, with a search for lower electronic states, 3 runs (108 to 216 atoms): 423 to 4,375 s each on 16 vCPUs (AMD EPYC, Intel Xeon).", "r²SCAN+rVV10 relaxations and elastic bands of the clean wall in the defect's cell, in our DFT code, with starts or steps proposed by the learned potential PET-MAD (216 atoms): 3,221 s on 32 vCPUs (AMD EPYC).", "r²SCAN+rVV10 relaxations of the defect with the wall at one place, in our DFT code, with starts or steps proposed by the learned potential PET-MAD, 6 runs (216 atoms): 338 to 791 s each on 16 vCPUs (AMD EPYC, Intel Xeon).", "r²SCAN+rVV10 relaxations in our DFT code, where the defect's forms at the wall's places differed, from each other's (216 atoms): 1,746 s on 16 vCPUs (Intel Xeon).", "a search by the learned potential PET-MAD for forms of the defect with one anion moved far, and r²SCAN+rVV10 relaxations in our DFT code of any low ones, 6 runs (216 atoms): 99 to 770 s each on 16 vCPUs (AMD EPYC, Intel Xeon).", "r²SCAN+rVV10 elastic bands of one step of the wall, in our DFT code, with starts or steps proposed by the learned potential PET-MAD, 3 runs (216 atoms): 1,630 to 2,605 s each on 16 vCPUs (Intel Xeon).", "r²SCAN relaxation of the unit cell in our DFT code, with starts or steps proposed by the learned potential PET-MAD, and its Berry phases (12 atoms): 61 s on 8 vCPUs (AMD EPYC).", "r²SCAN single points in our DFT code, with a search for lower electronic states, 2 runs (216 atoms): 948 to 2,166 s each on 16 vCPUs (AMD EPYC).", "PBEsol relaxation of the unit cell in our DFT code, with starts or steps proposed by the learned potential PET-MAD, and its Berry phases (12 atoms): 62 s on 8 vCPUs (AMD EPYC).", "PBEsol single points in our DFT code, with a search for lower electronic states, 2 runs (216 atoms): 627 to 933 s each on 16 vCPUs (AMD EPYC, Intel Xeon).", "LDA relaxation of the unit cell in our DFT code, with starts or steps proposed by the learned potential PET-MAD, and its Berry phases (12 atoms): 55 s on 8 vCPUs (AMD EPYC).", "LDA single points in our DFT code, with a search for lower electronic states, 2 runs (216 atoms): 319 to 852 s each on 16 vCPUs (AMD EPYC, Intel Xeon).", "HSE06 relaxation of the unit cell in our DFT code, with starts or steps proposed by the learned potential PET-MAD (12 atoms): 60 s on 8 vCPUs (AMD EPYC).", "HSE06 single points in our DFT code, with a search for lower electronic states (216 atoms): 140 s on one H100.", "HSE06 single points in our DFT code, with a search for lower electronic states (216 atoms): 15,717 s on 32 vCPUs (AMD EPYC 9755)."]}